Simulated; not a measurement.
{"formula": "CeMnNi4", "space_group": "F-43m", "property": "Bader charges", "method": {"name": "r²SCAN, with Bader's analysis of the density", "program": "our DFT code", "known_error": "In our tests on over 100 crystals, our DFT code's and VASP's mean charges of an element differed by 0.01 e in the median, and by about 0.3 e at most, in perchlorates, where our DFT code's match a calculation with all the electrons."}, "notes": ["A Bader charge is not an oxidation state: in a salt it's usually smaller, and in an alloy it also counts how the atoms share the space.", "Our own script averages the atoms' charges, and gives any maximum of the density on a bond between two like atoms of a non-metal or metalloid to those atoms.", "Electrons between the atoms, as in an electride, count as an atom's unless the density has a maximum there.", "The remaining notes are on the crystal's structure and ground state.", "r²SCAN leaves the 4f electron of trivalent Ce at the Fermi level, which can make an insulator a metal. A partly filled 4f shell has several states in r²SCAN, and a calculation can end in one that is up to 0.1 eV per atom above the lowest.", "r²SCAN can give a metal moments that are too large, or that the real one lacks, and can choose the wrong order."], "structure": {"cell": {"a": 6.913}, "sites": [["Ce", "4a", 0, 0, 0], ["Mn", "4c", 0.25, 0.25, 0.25], ["Ni", "16e", 0.6236, 0.6236, 0.6236]], "relaxed_in": "r²SCAN", "starting_structure": "a calculated one from the Materials Project"}, "values": {"mean_charges_e": {"Ce": 1.23, "Mn": 0.54, "Ni": -0.44}, "mean_basin_volumes_Å3": {"Ce": 17.5, "Mn": 13.1, "Ni": 13.0}}, "ground_state": {"method": "r²SCAN", "program": "our DFT code", "energy_above_hull_meV_per_atom": 6, "magnetic_order": "ferromagnetic"}, "run_times": {"this_property": ["Our DFT code, r²SCAN single point with Bader charges (6 atoms, 10×10×10 k-mesh, spin-polarised): 55 s on 4 vCPUs (AMD EPYC)."]}}